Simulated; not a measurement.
{"formula": "Ti3WRh2", "space_group": "P4/mmm", "property": "electric field gradients and quadrupole couplings", "method": {"name": "r²SCAN", "program": "dft", "known_error": "In our tests on 74 crystals, 83 quadrupole couplings of various elements lay typically 10% from the measured ones, and within 25% four times in five, though small ones can be far off."}, "notes": ["Spin–orbit coupling is left out, which can move the gradients at and beside W. In our tests it moved some heavy elements' by next to nothing, and Bi's in Bi₂Se₃ by over half."], "caution": "Some of these results are doubtful; see the notes after them.", "values": {"sites": null}, "structure": {"cell": {"a": 3.12, "c": 9.312}, "sites": [["Ti", "1a", 0, 0, 0], ["Ti", "2g", 0, 0, 0.335], ["W", "1d", 0.5, 0.5, 0.5], ["Rh", "2h", 0.5, 0.5, 0.1588]], "relaxed_in": "r²SCAN", "starting_structure": "a calculated one from the Alexandria database"}, "ground_state": {"method": "r²SCAN", "program": "dft", "energy_above_hull_meV_per_atom": 27, "magnetic_order": "none"}, "notes_on_the_results": {"notes": ["The gradients are for atoms at rest. Vzz is the tensor's principal value of largest size, in 10²¹ V/m², and η its asymmetry. C_Q is the size of eQVzz/h, for ⁴⁹Ti, which has spin 7/2 and Q = +247 mb (Stone, IAEA, INDC(NDS)-0833, 2021). A site's number counts its element's sites in the structure's order. None is given as a value, since a gradient at Ti didn't settle.", "At Ti1, Vzz = +1.00 along c and η = 0, so ⁴⁹Ti has C_Q = 5.97 MHz and its highest NQR line at 1.28 MHz.", "The gradient at Ti2 didn't settle, since its Vzz of about +0.16 changes by 0.04 on a coarser mesh of k-points.", "Vzz at other sites: W +28.0, Rh −6.14.", "At another element's site that isn't called unsure, a coarser mesh of k-points may change the gradient by up to a quarter, or by 0.04 × 10²¹ V/m² where it is small."]}, "run_times": {"this_property": ["r²SCAN single point with electric field gradients (6 atoms, 4,056 k-points): 12 s on 16 vCPUs (AMD EPYC).", "r²SCAN single point with electric field gradients (6 atoms, 2,000 k-points): 20 s on 4 vCPUs (AMD EPYC).", "Together these used 4.5 vCPU-minutes."]}}